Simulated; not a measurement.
{"formula": "SrNiAs", "space_group": "P-6m2", "property": "orbital make-up of the electronic states", "method": {"name": "r²SCAN, with Löwdin's projections of the states", "program": "our DFT code", "known_error": "In our tests on 61 crystals, our DFT code and VASP agreed within 0.05 eV on a centre and 1 point on a share nine times in ten, but another choice of orbitals often changes a share by 10 to 60% of itself, and typically moves a centre by 0.1 eV, or by 0.3 for an early metal's d and 0.7 for a metal's p."}, "notes": ["Our DFT code projects the states on free atoms' orbitals, made orthogonal by Löwdin's method, and our own script averages over energy, so counts and shares are approximate.", "A shell's centre is the mean energy of the middle 80% of its filled states, over all its element's atoms, and its marks are the means around their 10% and 90% points. Its count includes its share of the bonds, so a formally empty shell has one too.", "Energies are from the Fermi level, and states are counted down to −12 eV, or −17 for As 4s and As 4p. A shell may have gaps between its marks, so its centre is a mean and needn't be a level. Weight in a distant band can pull a mark far out, and the centre too.", "Densities of states are of both spins, and are converged to about 5%, except beside narrow peaks and in dips. Those at the Fermi level are averaged over about 0.1 eV, so beside a steep edge they take in its tail.", "The rest of the states lies in shells that aren't named, such as most elements' outer s, or in no orbital, as between the atoms. Most metals' empty p shells aren't projected on, so their neighbours' counts and shares take in part of that weight.", "The empty d shell of Sr is projected on for the shares, and not for the counts.", "The d shell of Sr is wide enough to take in part of the neighbours' states, so its weight at the Fermi level can be too high."], "structure": {"cell": {"a": 4.056, "c": 4.535}, "sites": [["Sr", "1a", 0, 0, 0], ["Ni", "1d", "1/3", "2/3", 0.5], ["As", "1f", "2/3", "1/3", 0.5]], "relaxed_in": "r²SCAN", "starting_structure": "a calculated one from the Alexandria database"}, "values": {"filled_shells": {"Ni 3d": {"electrons_per_atom": 9.0, "centre_eV": -1.4, "lower_mark_eV": -3.0, "upper_mark_eV": -0.5}, "As 4s": {"electrons_per_atom": 1.7, "centre_eV": -10.92, "lower_mark_eV": -11.3, "upper_mark_eV": -8.6}, "As 4p": {"electrons_per_atom": 4.4, "centre_eV": -2.96, "lower_mark_eV": -4.6, "upper_mark_eV": -0.5}}, "states_at_the_fermi_level_per_eV_per_atom": 0.62, "mean_states_per_eV_per_atom_in_ranges_from_the_fermi_level": {"−1.5 to 0 eV": 1.75, "−0.3 to 0 eV": 1.04, "0 to 0.3 eV": 0.43, "0 to 1.5 eV": 0.35}, "shares_at_the_fermi_level_percent": {"Ni 3d": 54, "As 4p": 27, "Sr 4d": 13, "As 4s": 1, "the rest": 4}, "states_at_the_fermi_level_per_eV_per_atom_of_its_element": {"Sr 4d": 0.24, "Ni 3d": 1.0, "As 4s": 0.019, "As 4p": 0.5}}, "ground_state": {"method": "r²SCAN", "program": "our DFT code", "energy_above_hull_meV_per_atom": 11, "magnetic_order": "none"}, "notes_on_the_results": {"notes": ["Within 1.5 eV of the Fermi level the density of states, per eV and atom and averaged over about 0.1 eV, is highest (4.95) at −1.35 eV. It stays above half of that from −1.48 to −1.23 eV. Within 1.5 eV of the Fermi level it is lowest (0.22) at +0.55 eV."]}, "run_times": {"this_property": ["Our DFT code, r²SCAN single point with density of states, 2 runs (3 atoms, 800 k-points, 5,415-point k-mesh for the density of states): 21 to 24 s each on 4 vCPUs (AMD EPYC).", "Of these, the runs added for the analysis of the shells (methods run: r²SCAN) used 96 vCPU-seconds.", "Of these, the runs added for the analysis of the Fermi level (methods run: r²SCAN) used 84 vCPU-seconds.", "A calculation may also rest on runs that weren't added for it."]}}